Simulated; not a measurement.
{"formula": "EuCrO4", "space_group": "I4_1/amd", "property": "plasma frequency and Fermi velocity", "method": {"name": "r²SCAN", "program": "The DFT code and BoltzTraP2 26.3.1", "known_error": "In our tests on 28 metals, its plasma frequencies missed the measured ones by 13% in the median and were mostly too high, most of all in the magnets Fe and FeSn, at 1.7 and 2.6 times the measured."}, "notes": ["BoltzTraP2 interpolated the bands from 780 irreducible k-points. The sums over the Fermi surface are at 300 K, without spin–orbit coupling. The plasma frequency is Drude's, unscreened. All electrons are taken to have one mean free path λ, which isn't calculated. Correlations that make electrons heavier are left out.", "r²SCAN puts europium's filled 4f states too high, so the real crystal may be a semiconductor, with no Fermi surface.", "These are the figures of the magnetic order that is given, and can change much with that order.", "The remaining notes are on the crystal's structure and ground state.", "r²SCAN can make the volume of a compound of divalent Eu 5% too small. It also binds trivalent Eu too weakly, by about 0.6 eV for each Eu atom beyond its usual error, in our test against measurement.", "r²SCAN can give a metal moments that are too large, or that the real one lacks, and can choose the wrong order."], "caution": "The crystal's structure or ground state is in some doubt; see the notes after the results.", "structure": {"origin_choice": 2, "cell": {"a": 7.328, "c": 6.371}, "sites": [["Eu", "4a", 0, 0.75, 0.125], ["Cr", "4b", 0, 0.25, 0.375], ["O", "16h", 0, 0.071, 0.2138]], "relaxed_in": "r²SCAN", "starting_structure": "a measured one from the Crystallography Open Database"}, "values": {"plasma_frequency_eV": 0.95, "rms_fermi_velocity_1e5_m_per_s": 0.89, "resistivity_times_mean_free_path_1e-16_ohm_m2": 59.9, "lowest_plasma_frequency_eV": 0.89, "highest_plasma_frequency_eV": 1.06, "resistivity_times_mean_free_path_along_best_axis_1e-16_ohm_m2": 46.8, "resistivity_times_mean_free_path_along_worst_axis_1e-16_ohm_m2": 69.6, "spin_polarisation_of_current_percent": 100}, "ground_state": {"method": "r²SCAN", "program": "dft", "energy_above_hull_meV_per_atom": 0, "magnetic_order": "ferromagnetic"}, "notes_on_the_results": {"notes": ["The plasma frequency is 0.89 eV in the ab plane and 1.06 along c, with a root mean square of 0.95.", "The resistivity times λ is 69.6 × 10⁻¹⁶ Ω m² in the ab plane and 46.8 along c, with a harmonic mean of 59.9.", "The mean plasma frequency is 0.95 eV for the majority spin and 0.00 eV for the minority spin, which add in squares. In these sums the two spins have 0.62 and 0.00 states per eV and atom. With one relaxation time, the current's spin polarisation is 100%, in favour of the majority spin.", "The remaining notes are on the crystal's structure and ground state.", "Its Eu has a moment of about 6 μB, which marks it as trivalent, or nearly so. The real trivalent ion has no moment in its ground state, since its orbital moment, which is left out here, cancels its spin. r²SCAN also puts its one empty majority-spin 4f level at or just above the Fermi level, which closes any real gap or makes it far too narrow.", "The Cr ions lie on a symmetry axis and, by a rough count from the net moment, may have their d level partly filled, and no run started from a Jahn–Teller distortion that alternates from ion to ion. So r²SCAN could have missed a gap that needs such a distortion, or an order of the orbitals or charges.", "r²SCAN puts europium's filled 4f states too high, which often closes a gap, and then makes its magnetic order unreliable. In that functional the crystal's electrons nearly fill whole bands, so the real one may well be a semiconductor."]}, "run_times": {"this_property": ["r²SCAN single point with band energies, 8 runs (12 atoms, 8×8×8 k-mesh, spin-polarised): from 16 s (bands at 59 k-points) to 31 s (bands at 288 k-points) on 16 vCPUs (AMD EPYC), summing to 3.4 min.", "BoltzTraP2, band interpolation and Boltzmann transport, 4 runs (12 atoms, 13 bands): from 4 s (59 irreducible k-points) to 7 s (780 irreducible k-points) on 4 vCPUs (AMD EPYC), summing to 20 s.", "Together these used 55 vCPU-minutes."]}}